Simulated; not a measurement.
{"formula": "MgTiO3", "space_group": "Pnma", "property": "band gap", "method": {"name": "HSE06, without phonons or spin–orbit coupling, but for the values that name the coupling", "program": "dft", "known_error": "In our tests on 25 oxides of early transition metals to which it gave 2 to 4 eV, HSE06 missed the measured gap, mostly an edge of absorption, by 0.4 eV on average, and was usually too wide."}, "caution": "The crystal's structure or ground state is in some doubt; see the notes after the results.", "values": {"band_gap_eV": 3.99, "gap_type": "direct", "valence_top_at": "Γ", "conduction_bottom_at": "Γ", "least_direct_gap_eV": 3.99, "band_gap_with_spin_orbit_eV": 3.99}, "measured": ["Measured on MgTiO3 (geikielite, R-3): band gap 3.7 eV.", "Measured on MgTiO3 (R-3): band gap 3.7 eV (298 K)."], "structure": {"cell": {"a": 5.272, "b": 7.402, "c": 5.039}, "sites": [["Mg", "4c", 0.0586, 0.25, 0.4874], ["Ti", "4a", 0, 0, 0], ["O", "4c", 0.4437, 0.25, 0.6256], ["O", "8d", 0.1887, 0.5663, 0.6837]], "relaxed_in": "r²SCAN", "starting_structure": "a calculated one from the Alexandria database"}, "ground_state": {"method": "r²SCAN", "program": "dft", "energy_above_hull_meV_per_atom": 81, "band_gap_eV": 2.87, "magnetic_order": "none"}, "notes_on_the_results": {"notes": ["Spin–orbit coupling doesn't change the gap in r²SCAN on this structure, and so is taken not to change HSE06's.", "The remaining notes are on the crystal's structure and ground state.", "The crystal lies 81 meV per atom above another structure of this formula, a measured one (COD 9003758) in space group R-3."]}, "run_times": {"this_property": ["HSE06 single point with band energies (20 atoms, 75 k-points, bands at 10 k-points): 23 s on 16 vCPUs (AMD EPYC).", "r²SCAN+SOC single point with band energies (20 atoms, 75 k-points, with a search for the band edges over many further k-points): 12 s on 16 vCPUs (AMD EPYC).", "Together these used 9.3 vCPU-minutes.", "Of these, the runs added for a study of the band edges with spin–orbit coupling (methods run: r²SCAN+SOC) used 3.2 vCPU-minutes.", "A calculation may also rest on runs that weren't added for it."]}}